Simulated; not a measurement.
{"formula": "Cu2ZrAl", "space_group": "Fm-3m", "property": "phonon-limited electrical resistivity", "method": {"name": "Harmonic phonons and their coupling to the electrons by linear response in r²SCAN, without spin–orbit coupling, and then the Boltzmann equation, whose result our own script scales to the converged plasma energy", "program": "dft", "known_error": "In our tests it gave 0.35 to 1.6 times the measured resistivities of 37 compounds, and typically 0.85 times."}, "notes": ["The mesh of phonons stands for a supercell 13 Å wide. The electrons' smearing of 0.4 eV, with which the phonons were calculated, can hide a weak charge-density wave. For the sums over the Fermi surface, the phonons and their coupling were interpolated onto a much denser mesh.", "The wire is a square one along an edge of the cubic cell, whose walls scatter every electron diffusely. Wires in other directions may differ: in our two tests on cubic metals, they gave up to 7% more in NiAl, and about twice as much in ReO₃.", "In our tests on 20 superconductors, λ in r²SCAN was typically 1.5 times the value inferred from experiment."], "caution": "Some of these results are doubtful; see the notes after them.", "structure": {"cell": {"a": 6.203}, "sites": [["Cu", "8c", 0.25, 0.25, 0.25], ["Zr", "4a", 0, 0, 0], ["Al", "4b", 0.5, 0.5, 0.5]], "relaxed_in": "r²SCAN", "starting_structure": "a calculated one from the Materials Project"}, "values": {"resistivity_300K_microohm_cm": 17, "resistivity_rise_300K_percent_per_K": 0.35, "resistivity_77K_microohm_cm": 3.1, "resistivity_of_8nm_wire_along_best_of_three_axes_300K_microohm_cm": 27, "current_weighted_mean_free_path_300K_nm": 7.5, "drude_lifetime_300K_fs": 9.7, "electronic_thermal_conductivity_by_wiedemann_franz_300K_W_per_m_K": 44, "plasma_energy_eV": 5.5, "root_mean_square_fermi_speed_1e6_m_per_s": 0.75, "states_of_both_spins_at_fermi_level_per_eV_per_atom": 0.31, "electron_phonon_coupling_lambda": 0.38, "transport_electron_phonon_coupling": 0.44, "phonon_energy_below_which_half_of_the_transport_coupling_lies_meV": 9.8, "phonon_energy_below_which_half_of_the_resistivity_at_77K_lies_meV": 8.1}, "ground_state": {"method": "r²SCAN", "program": "dft", "energy_above_hull_meV_per_atom": 8, "magnetic_order": "none"}, "notes_on_the_results": {"notes": ["In μΩ cm, the resistivity is 1207 times the transport coupling, λ_tr, over the square of the plasma energy in eV, times 0.97 for how fully 300 K excites the phonons, and times 0.98 for the rest: the current favours the states that scatter least, and the bands change within kT of the Fermi level. The rise with temperature and the value at 77 K are by Ziman's formula, which at 77 K lay 10 to 80% above the full Boltzmann equation in our tests.", "The mean free path isn't scaled to the converged plasma energy, and its convergence with the mesh for the Fermi surface wasn't checked. With an eighth of the points on the mesh for the Fermi surface, the resistivity comes out within 1%, and the wire's differs by 1%. The full mesh's density of states is within 3% of the converged one. The phonons' own mesh wasn't refined. The phonons were calculated directly at none of the wavevectors that would double the primitive cell, so an instability there could be missed."]}, "run_times": {"this_property": ["r²SCAN single point (4 atoms, 6×6×6 k-mesh): 3 s on 4 vCPUs (Intel Xeon 6975P-C).", "r²SCAN relaxation, 2 runs (4 atoms): 3 s (9×9×9 k-mesh, 2 steps) and 6 s (15×15×15 k-mesh, 3 steps) on 4 vCPUs (Intel Xeon 6975P-C).", "r²SCAN DFPT electron–phonon coupling with its ground state, Boltzmann resistivity and Eliashberg equations (4 atoms, 9×9×9 k-mesh, 3×3×3 q-mesh, 22×22×22 fine k- and q-mesh): 7.6 min on 16 vCPUs (AMD EPYC).", "Together these used 2.0 vCPU-hours."]}}